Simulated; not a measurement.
{"formula": "SrSnO3", "space_group": "Imma", "property": "point defect", "of": {"defect": "Sm on Sr's site"}, "method": {"name": "r²SCAN supercell at one k-point, searched from several starting structures in PBEsol, corrected for its size, and set against HSE06's band edges, with the energies of the states that are stable or nearly so from a larger supercell of 130 atoms, with the 4f electrons of Sm held in the core, as many as Sm³⁺ has", "program": "VASP 6.6.1, with our DFT code for the band edges and the permittivity, and pydefect 0.10.1 for the correction", "known_error": "This sort of defect wasn't checked systematically, but donors' levels deeper than 0.1 eV were 0.4 eV from measured ones on average, and anion vacancies' 0.6 eV; any level at which the 4f shell of Sm gains or loses an electron is missing, and so is any charge that needs one; formation energies were 0.5 eV off for Schottky and Frenkel pairs, nearly all in halides, and a like calculation of neutral oxygen vacancies was 0.8 eV off; those tests had no larger supercell."}, "notes": ["Charges from +1 to −1 were calculated, in a supercell of 60 atoms whose images lie 9.9 Å apart. There, at one mean-value k-point, away from Γ, VASP relaxed 13 defect structures with PBEsol, and then, with r²SCAN, the best at each charge that the defect held. A relaxation stops, often at its first step in the second functional, once it is predicted to gain under 4 meV more in the first or 8 meV in the second, and that gain is counted. One that runs out of steps may have up to 50 meV left. The size correction (after Kumagai and Oba) uses a static permittivity of 13 to 22 by axis.", "The remaining notes are on the crystal's structure and ground state.", "The gap in r²SCAN is typically 20 to 30% too narrow, by our tests."], "caution": "Some of these results are doubtful; see the notes after them.", "structure": {"cell": {"a": 5.717, "b": 8.051, "c": 5.763}, "sites": [["Sr", "4e", 0, 0.25, 0.4927], ["Sn", "4a", 0, 0, 0], ["O", "4e", 0, 0.25, 0.9268], ["O", "8g", 0.25, 0.0402, 0.25]], "relaxed_in": "r²SCAN", "starting_structure": "a calculated one from the Materials Project"}, "values": {"host_band_gap_eV": 3.47, "stable_charges": [1, 0], "further_charges_may_be_stable": true, "transition_levels": [{"charges": "+1/0", "above_valence_band_eV": 3.45, "below_conduction_band_eV": 0.02, "kind": "shallow donor"}], "formation_energy_with_fermi_level_at_valence_band_top_eV": {"+1": -2.69, "0": 0.77}, "formation_energy_with_fermi_level_in_mid_gap_eV": -0.95, "growth_for_these_energies": {"favours_the_defect": "most", "chemical_potentials_from_elements_at_0_K_eV": {"Sm": -4.66, "Sr": -3.07}, "in_equilibrium_with": ["elemental Sn", "solid Sm₂O₃ from the Materials Project", "solid Sm₂Sn₂O₇ from the Materials Project"]}}, "ground_state": {"method": "r²SCAN", "program": "our DFT code", "energy_above_hull_meV_per_atom": 0, "magnetic_order": "none"}, "notes_on_the_results": {"notes": ["The perfect crystal gains by a distortion that a defect or a carrier set off in another calculation, so it is probably unstable at 0 K, and these numbers are for the undistorted form.", "Aligned by the mean electrostatic potential, HSE06's valence-band top lies 0.81 eV below r²SCAN's, and its conduction-band bottom 0.08 eV above r²SCAN's, whose gap is 2.58 eV with the supercell's settings. These values leave out spin–orbit coupling, which hardly changes the ground state's gap. Unless it is said below, a deep level stays put while those edges move, so its depth changes by that edge's shift.", "With r²SCAN, VASP also relaxed the states that are stable or nearly so in a larger supercell, of 130 atoms whose images lie 12.7 Å apart, and corrected them likewise. That changed their energies by 0.00 eV at +1. The results include those changes, while the structures and any other state's energy are the first cell's. Counting from the valence-band top, the first cell alone gave (+1/0) shallow, about 0.017 eV from the conduction-band bottom by a hydrogen-like model.", "The level (+1/0) is shallow: no deeper state of its electron was found by a search that began in PBEsol, and a hydrogen-like model with a calculated band mass of 0.34 free-electron masses binds it by roughly 0.017 eV.", "At a charge of +1, it has 7 O at 2.39 to 2.75 Å, where Sr had 7 O at 2.50 to 2.90 Å.", "The 4f electrons of Sm are held in the core, so any band edge, level or trapping that they would bring is left out. At a charge of −1 the extra electrons spread widely from each of the search's usual starting structures that settled in PBEsol, whose conduction band lies too low. So four distorted starting structures were relaxed again at a k-point where that band lies 1.22 eV higher. None gave a settled structure with those electrons localised in the gap. A DX centre isn't ruled out.", "O₂ is taken as no richer than at 1000 K and 1 bar, and all else is at 0 K. With the Fermi level less than 2.69 eV above the valence-band top its energy is below zero, so it would form until it had pushed the Fermi level back.", "Only the nearest neighbours are listed, so longer bonds may be left out. HSE06 often makes so wide a gap too narrow, by a few tenths of an eV or, in the widest, by over 2 eV, so levels may lie further from one edge or both than is given, and one just inside the true gap may be missed. The edges' error also passes into the formation energies of charged states, and of those with a shallow or localised carrier.", "Another form of this crystal is 4 meV per atom lower, so this one may be unstable to a distortion that this supercell can't hold."]}, "run_times": {"this_property": ["Our DFT code, r²SCAN single point (10 atoms, 4×4×4 k-mesh): 7 s on 4 vCPUs (AMD EPYC).", "Our DFT code, HSE06 single point with band energies (10 atoms, 4×4×4 k-mesh, bands at 1 k-point): 32 s on 16 vCPUs (AMD EPYC).", "Our DFT code, r²SCAN single point with band energies (10 atoms, 5×5×5 k-mesh, bands at 4 k-points): 8 s on 4 vCPUs (AMD EPYC).", "Our DFT code, r²SCAN DFPT Γ-point phonons, permittivity and Born charges with their ground state (10 atoms, 5×5×5 k-mesh, further k-points of its own for the field's response): 25 s on 16 vCPUs (AMD EPYC).", "pydefect, finite-size charge corrections, 13 runs: 2 to 3 s each on 4 vCPUs (AMD EPYC), summing to 28 s.", "Its runs, timed or not, include those on the perfect crystal, and any on an element, but not those behind its hull of competing phases."]}}